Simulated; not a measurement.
{"formula": "BiN2F5", "space_group": "Immm", "property": "band gap under pressure", "method": {"name": "r²SCAN+rVV10, from cells of slightly less and more volume with the shape and atoms relaxed, at 0 K", "program": "dft", "known_error": "In our tests of r²SCAN on nine mostly stiff crystals without moments, the gap's dE/d ln V was on average 1.0 eV from the measured one and its dE/dP 7 meV per GPa, though a soft crystal's error per GPa can be many times that."}, "notes": ["The slopes leave out spin–orbit coupling, which can change them."], "caution": "Some of these results are doubtful; see the notes after them.", "values": {"gap_slope_with_pressure_meV_per_GPa": null, "gap_slope_with_log_volume_eV": null, "least_direct_gap_slope_with_log_volume_eV": null, "hydrostatic_bulk_modulus_GPa": null}, "structure": {"cell": {"a": 4.274, "b": 7.269, "c": 8.795}, "sites": [["Bi", "2a", 0, 0, 0], ["N", "4h", 0, 0.0752, 0.5], ["F", "2b", 0, 0.5, 0.5], ["F", "8l", 0, 0.1897, 0.1587]], "relaxed_in": "r²SCAN+rVV10", "starting_structure": "a calculated one from the Alexandria database"}, "ground_state": {"method": "r²SCAN+rVV10", "program": "dft", "energy_above_hull_meV_per_atom": 62, "band_gap_eV": 3.11, "band_gap_with_spin_orbit_eV": 3.14, "magnetic_order": "none"}, "notes_on_the_results": {"notes": ["Under pressure the cell's shape doesn't follow smoothly, so the numbers that follow may be far off, and don't count as results. With 2% less and more volume (steps of 0.02 in ln V), and the shape and atoms relaxed, the pressure changes by +0.20 and −0.18 GPa, which is a bulk modulus of 9.4 GPa. Each 1% of volume changes a by 0.03%, b by 0.58% and c by 0.39%. The r²SCAN+rVV10 gap changes by −22 meV when squeezed and by +11 meV when stretched. Those make no single slope. The squeezed side alone gives a dE/d ln V of 1.10 eV and the stretched side 0.56, and neither counts as a result. The least direct gap changes by +4 meV when squeezed and by +1 meV when stretched, so its dE/d ln V is −0.08 eV and its dE/dP is 8.1 meV per GPa.", "Its elastic constants didn't settle whether the structure is mechanically stable, and these results are for it with its symmetry kept.", "The remaining notes are on the crystal's structure and ground state.", "The crystal's relaxation began in space group P-1 with 8 atoms in the primitive cell, and ended within 0.03 Å of the higher symmetry of space group Immm.", "Spin–orbit coupling narrows the gap in r²SCAN+rVV10 little, if at all. In our tests on such compounds of Pb, Bi or Po, that gap was typically 20 to 30% narrower than HSE06's, which may itself be too wide."]}, "run_times": {"this_property": ["r²SCAN+rVV10 relaxation in a fixed cell, 9 runs (8 atoms, 288 k-points): from 5 s (1 step) to 13 s (4 steps) on 16 vCPUs (AMD EPYC), summing to 91 s.", "r²SCAN+rVV10 single point with band energies, 3 runs (8 atoms, 72 k-points, bands at 66 k-points): 10 to 12 s each on 4 vCPUs (AMD EPYC), summing to 33 s.", "Together these used 26 vCPU-minutes."]}}